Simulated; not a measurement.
{"formula": "La2MgPtO6", "space_group": "P2_1/c", "property": "point defect", "of": {"defect": "Ca on La's site"}, "method": {"name": "r²SCAN supercell at one k-point, searched from several starting structures in PBEsol, relaxed in VASP, given its energies by single points in our DFT code, corrected for its size, and set against HSE06's band edges", "program": "VASP 6.6.1 for the supercells' structures, with our DFT code for their energies, our DFT code for the band edges and the permittivity, and pydefect 0.10.1 for the correction", "known_error": "Twenty-four acceptors' levels were 0.26 eV from measured ones on average, and mostly too deep, and localised holes were up to 0.8 eV too deep; formation energies were 0.5 eV off for Schottky and Frenkel pairs, nearly all in halides, and a like calculation of neutral oxygen vacancies was 0.8 eV off. All those tests but the oxygen vacancies' had VASP's energies for the supercells, and not our DFT code's. The cells weren't relaxed again in our DFT code, which would usually change the energies only slightly. A capture's relaxation and emission peak are more sensitive to that."}, "notes": ["Charges from +1 to −1 were calculated, in a supercell of 80 atoms whose images lie 11.2 Å apart. There, at one mean-value k-point, away from Γ, VASP relaxed ten defect structures with PBEsol, and then, with r²SCAN, the best at each charge that the defect held. A relaxation stops, often at its first step in the second functional, once it is predicted to gain under 4 meV more in the first or 8 meV in the second, and that gain is counted. One that runs out of steps may have up to 50 meV left. The size correction (after Kumagai and Oba) uses a static permittivity of 18.6 to 19.2 by axis.", "Only the nearest neighbours are listed, so longer bonds may be left out. In such a compound of Pt, HSE06's gap may be too wide as well as too narrow, and the levels' depths err with it. The edges' error also passes into the formation energies of charged states, and of those with a shallow or localised carrier.", "The remaining notes are on the crystal's structure and ground state.", "In our tests on compounds of Rh, Ir, Pd, Pt or Au with oxygen or a halogen, the gap in r²SCAN was typically 30 to 50% narrower than HSE06's, which may itself be too wide."], "caution": "Some of these results are doubtful; see the notes after them.", "values": {"host_band_gap_eV": 3.9, "stable_charges": [0, -1], "further_charges_may_be_stable": true, "transition_levels": [{"charges": "0/-1", "above_valence_band_eV": 0.62, "below_conduction_band_eV": 3.28, "kind": "hole localised at the defect"}], "formation_energy_with_fermi_level_at_valence_band_top_eV": {"0": 0.91, "-1": 1.53}, "formation_energy_with_fermi_level_in_mid_gap_eV": -0.42, "growth_for_these_energies": {"favours_the_defect": "most", "chemical_potentials_from_elements_at_0_K_eV": {"Ca": -5.36, "La": -7.86}, "in_equilibrium_with": ["O₂ gas at 1000 K and 1 bar", "solid MgO from the Materials Project", "solid Ca₂PtO₄ from OQMD"]}, "unpaired_electrons": {"0": 1, "-1": 0}, "capture_of_a_carrier": {"charge_before": 0, "captures": "electron", "zero_phonon_line_eV": 3.28, "relaxation_energy_eV": 0.63, "mean_phonon_energy_meV": 67, "huang_rhys_factor": 9.3, "classical_barrier_to_nonradiative_capture_eV": 2.82, "emission_peak_if_radiative_eV": 2.66, "emission_width_at_300_K_eV": 0.52}}, "structure": {"cell": {"a": 5.589, "b": 5.642, "c": 9.692, "beta": 125.23}, "sites": [["La", "4e", 0.2589, 0.0414, 0.7498], ["Mg", "2a", 0, 0, 0], ["Pt", "2d", 0.5, 0, 0.5], ["O", "4e", 0.1695, 0.0187, 0.2519], ["O", "4e", 0.2567, 0.7087, 0.0443], ["O", "4e", 0.3372, 0.2129, 0.0446]], "relaxed_in": "r²SCAN", "starting_structure": "a calculated one from the Open Quantum Materials Database"}, "ground_state": {"method": "r²SCAN", "program": "our DFT code", "energy_above_hull_meV_per_atom": 0, "magnetic_order": "none"}, "notes_on_the_results": {"notes": ["Aligned by the mean electrostatic potential, HSE06's valence-band top lies 0.86 eV below r²SCAN's, and its conduction-band bottom 0.48 eV above r²SCAN's, whose gap is 2.56 eV with the supercell's settings. These values leave out spin–orbit coupling, which narrows the ground state's gap by 0.09 eV. Unless it is said below, a deep level stays put while those edges move, so its depth changes by that edge's shift.", "The formation energies and levels are from single points in our DFT code with r²SCAN, at the same k-point, on the structures that VASP relaxed: the perfect cell's and the defect's at charges of +1 and −1, and also as the trapped hole distorts it. The elements' energies are our DFT code's too, as the chemical potentials are. The structures, the spins, the orbitals that decide which states count and the relaxation that follows a capture are VASP's. So are r²SCAN's own gap and band edges above, and the energy by which the perfect crystal traps a carrier, which therefore compares only roughly with the energies here.", "At the level (0/−1) the hole is localised on a single Pt (one with 6 O neighbours). Its energy is taken from the orbital that it empties, in the distorted cell with that orbital filled, since r²SCAN would spread it out, and moves with the valence-band top from r²SCAN to HSE06. It isn't known whether the defect can turn positive, since no starting structure put a second hole into the first one's distortion.", "At a charge of −1, it has 8 O at 2.36 to 2.86 Å, where La had 8 O at 2.41 to 2.80 Å. At a charge of 0 the defect has the localised hole. 49% of its orbital is on one Pt, with 35% in all on four O nearby. The Pt's 6 bonds to O, of 2.03 Å, shorten by between 0.01 and 0.06 Å.", "At a charge of 0 the defect can capture an electron from the conduction-band bottom, which frees 3.28 eV. The atoms then move, by 2.0 amu^½ Å in mass-weighted distance, and give 0.63 eV to phonons, so the emission peaks at 2.66 eV. Of that relaxation, 0.27 eV is the correction for the cell's size, mostly for the ions' polarisation beyond it. The motion and its forces are only those within the cell. By the forces that set off that motion, the phonons' mean energy is 67 meV, and so the Huang–Rhys factor is 9.3. That makes the band 0.48 eV wide at half its height in the cold, and 0.52 eV at 300 K. The two states' parabolas cross 2.8 eV up, which is the classical barrier to capture without light. Any error in HSE06's gap passes into these energies. Stiff modes rule the phonons' mean energy, so the Huang–Rhys factor is a lower bound. The electron is taken from its band's edge, though by this method it first traps itself in this crystal, by 0.91 eV, which would lower the zero-phonon line by as much. In our tests in GaN, this method's emission peaks were 0.15 to 0.9 eV too low.", "By this method a hole also traps itself in the perfect crystal, by 0.34 eV, so no more than the rest of its depth binds it to the defect.", "With the Fermi level at the valence-band top, the formation energy is 2.92 eV at a charge of +1. By these runs that charge is never stable, and in a larger cell the defect may not keep it.", "O₂ is taken as no richer than at 1000 K and 1 bar, and all else is at 0 K. With the Fermi level less than 2.37 eV below the conduction-band bottom its energy is below zero, so it would form until it had pushed the Fermi level back."]}, "run_times": {"this_property": ["Our DFT code, r²SCAN single point, 5 runs: from 13 s (20 atoms, 36 k-points) to 66 s (80 atoms, 1 k-point, charged cell) on 4 vCPUs, summing to 4.0 min.", "Our DFT code, HSE06 single point with band energies (20 atoms, 32 k-points, bands at 1 k-point): 1.9 min on 16 vCPUs (AMD EPYC).", "Our DFT code, r²SCAN single point with band energies, 2 runs (20 atoms, 72 k-points): 22 s (bands at 4 k-points) and 26 s (bands at 14 k-points) on 4 vCPUs.", "Our DFT code, r²SCAN DFPT Γ-point phonons, permittivity and Born charges with their ground state (20 atoms, 75 k-points, further k-points of its own for the field's response): 63 s on 16 vCPUs (AMD EPYC).", "pydefect, finite-size charge corrections, 19 runs: 2 to 3 s each on 4 vCPUs, summing to 39 s.", "Its runs, timed or not, include those on the perfect crystal, and any on an element, but not those behind its hull of competing phases."]}}